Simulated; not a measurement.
{"material": "CaBe2Ge2", "space_group": "P4/nmm (129)", "method": "Plane-wave PAW DFT in our DFT code, on a perfect, fully ordered crystal, which may really be disordered, or stable only at another pressure or temperature. The main method, r²SCAN, relaxed it at 0 K within its space group, and searched its primitive cell for a lower electronic or magnetic state. Its Fermi surface is in r²SCAN, PBEsol, LAK (the meta-GGA of Lebeda, Aschebrock and Kümmel), HSE06 and r²SCAN with spin–orbit coupling, all from that structure and any moments, with no further search. Spin–orbit coupling is left out unless it's named. The interpolated bands were cut into sheets at a row of energies, for a thermal mean at 295 K, and Chambers's formula was summed over the electrons' semiclassical orbits on them, without magnetic breakdown. Except in any section on phonons, the scattering isn't calculated. Every state is assumed to have either the same mean free path λ or the same relaxation time, whose size then cancels from the weak-field Hall coefficient. In r²SCAN, PBEsol, LAK, HSE06 and r²SCAN with spin–orbit coupling the sheets are the program's coarser ones, since the run with the usual ones failed. The Hall tensors for assumed scattering in r²SCAN, PBEsol, LAK, HSE06 and r²SCAN with spin–orbit coupling, at 295 K, and any bands' parts of them, come instead from further runs, in which our own code summed the weak-field limit of Chambers's formula over the sheets' triangles, with no orbits. Those sheets were cut at the usual accuracy, though in PBEsol, LAK, HSE06 and r²SCAN with spin–orbit coupling without the program's optional refinement.", "definitions": "The Hall tensor R is that of E = (R B) × J, and is negative for electrons. Its mean is a third of its trace. The Hall density is 1/|eR|, from that mean, and counts the carriers only for a single round pocket. ρλ is the resistivity times an equal path, and its mean is that of the mean conductivity. The Hall mobility is the size of the mean R over the mean resistivity, so in an anisotropic metal it mixes directions. It's left out where the anisotropy is extreme, or puts it above the mobility for every choice of axes. The ballistic conductance is per area of the named plane. x lies along a, y in the plane of a and b, and z at right angles to both.", "tests": "Our tests, as shares of a Hall tensor's largest component (or of 0.5e-10 m³/C, if that is more), for assumed scattering: in the main method, finer meshes and sheets moved about 4,000 metals' tensors at 0 K by a median 0.3%, about one in 100 by over 10%, and the worst by 56%. Our own sum over the triangles stands in for the orbits where the usual sheets failed, where ρλ differs over tenfold between directions, or where the tensors at 0 and 295 K lie very far apart. In PBEsol, VASP with BoltzTraP2 repeated 131 cells of up to 8 atoms within a median 2.5% for equal paths and 5% for equal times, though a tenth were over about 20% off, and the worst 73%. The finer settings moved the mean transverse magnetoresistance at 100 T nm by a median 0.3% of itself and up to 20%, where it's over 0.001%. HSE06's k-mesh is twice as coarse as the others', and neither it nor the phonons' meshes were tested.", "lab_check": "Our Hall coefficients missed their lab check, which was fixed beforehand for equal paths. In 15 nonmagnetic compounds at room temperature, two of them silicides and none an aluminide, the main method's differed from the measured ones by a median 59%, with one sign wrong, and 5 of 14 elements' signs were wrong too. For equal times the compounds' differed by 57%, with no sign wrong. With the phonons' own scattering they differed by 39%, with no sign wrong, in the 14 that gave a value. Most of the measurements are of films or were read off figures, and three doubtful ones were left out. Other studies of three of our worst misses, which we looked for only afterwards, differ from those used by up to tenfold and lie nearer to ours, so these figures may overstate our errors up to twofold.", "doubts": ["Some of these results are doubtful; see the notes after them."], "with_the_phonons'_scattering": "Its phonons weren't calculated, so its stability is unchecked too.", "Hall_coefficient_at_295_K_for_assumed_scattering_1e-10_m3_C": {"r²SCAN": {"equal_mean_free_paths": {"field along a": 5.99, "field along c": 2.08, "mean": 4.68}, "equal_relaxation_times": {"field along a": 4.32, "field along c": 1.12, "mean": 3.25}}, "PBEsol": {"equal_mean_free_paths": {"field along a": 5.6, "field along c": 1.97, "mean": 4.39}, "equal_relaxation_times": {"field along a": 4.01, "field along c": 1.04, "mean": 3.02}}, "LAK": {"equal_mean_free_paths": {"field along a": 5.95, "field along c": 2.1, "mean": 4.67}, "equal_relaxation_times": {"field along a": 4.72, "field along c": 1.28, "mean": 3.57}}, "HSE06": {"equal_mean_free_paths": {"field along a": 6.4, "field along c": 2.13, "mean": 4.98}, "equal_relaxation_times": {"field along a": 4.83, "field along c": 1.15, "mean": 3.6}}, "r²SCAN with spin–orbit coupling": {"equal_mean_free_paths": {"field along a": 6.02, "field along c": 2.13, "mean": 4.73}, "equal_relaxation_times": {"field along a": 4.32, "field along c": 1.15, "mean": 3.26}}}, "its_mean_for_equal_paths": {"sign": "All 5 methods with a value have it positive, though they share that assumption.", "range_across_methods_1e-10_m3_C": 0.59, "as_percent_of_their_mean_size": 13.0}, "from_that_mean": {"r²SCAN": {"sign": "as of holes", "Hall_density_1e22_per_cm3": 1.33, "Hall_density_per_atom": 0.211, "Hall_mobility_for_each_nm_of_path_cm2_V_s": 2.2}, "PBEsol": {"sign": "as of holes", "Hall_density_1e22_per_cm3": 1.42, "Hall_density_per_atom": 0.225, "Hall_mobility_for_each_nm_of_path_cm2_V_s": 2.12}, "LAK": {"sign": "as of holes", "Hall_density_1e22_per_cm3": 1.34, "Hall_density_per_atom": 0.212, "Hall_mobility_for_each_nm_of_path_cm2_V_s": 2.17}, "HSE06": {"sign": "as of holes", "Hall_density_1e22_per_cm3": 1.25, "Hall_density_per_atom": 0.199, "Hall_mobility_for_each_nm_of_path_cm2_V_s": 2.31}, "r²SCAN with spin–orbit coupling": {"sign": "as of holes", "Hall_density_1e22_per_cm3": 1.32, "Hall_density_per_atom": 0.209, "Hall_mobility_for_each_nm_of_path_cm2_V_s": 2.21}}, "by_band_in_r²SCAN_for_equal_paths": {"about": "The bands near the Fermi level, upwards in energy, but for those with next to no part. Two that a screw axis sticks together on a face of the zone count as one.", "bands": [{"percent_of_the_conductivity": 28.1, "part_of_the_mean_Hall_coefficient_1e-10_m3_C": 4.19}, {"percent_of_the_conductivity": 71.9, "part_of_the_mean_Hall_coefficient_1e-10_m3_C": 0.49}]}, "magnetoresistance": {"about": "The rise of the resistivity in a field, in % and to no finer than 0.001, for equal paths. It depends only on the field times the path. A mean is over fields and currents along x, y and z. These values have no lab check.", "transverse_mean": {"r²SCAN": {"100 T nm": 1.9, "1000 T nm": 78.0}, "PBEsol": {"100 T nm": 1.9, "1000 T nm": 77.0}, "LAK": {"100 T nm": 1.9, "1000 T nm": 77.0}, "HSE06": {"100 T nm": 2.0, "1000 T nm": 77.0}, "r²SCAN with spin–orbit coupling": {"100 T nm": 1.8, "1000 T nm": 76.0}}, "longitudinal_mean": {"r²SCAN": {"100 T nm": 0.79, "1000 T nm": 11.0}, "PBEsol": {"100 T nm": 0.73, "1000 T nm": 11.0}, "LAK": {"100 T nm": 0.73, "1000 T nm": 10.0}, "HSE06": {"100 T nm": 0.86, "1000 T nm": 12.0}, "r²SCAN with spin–orbit coupling": {"100 T nm": 0.65, "1000 T nm": 10.0}}, "in_r²SCAN_at_100_T_nm": {"field along x": {"current along x": 0.11, "current along y": 0.19, "current along z": 4.7}, "field along y": {"current along x": 0.19, "current along y": 0.11, "current along z": 4.7}, "field along z": {"current along x": 0.95, "current along y": 0.95, "current along z": 2.1}}}, "Fermi_surface": {"r²SCAN": {"rho_lambda_1e-16_ohm_m2": {"along a": 15.0, "along c": 124.0, "mean": 21.3}, "mean_speed_1e5_m_s": 12.4, "ballistic_conductance_1e15_S_m2": {"(001)": 0.11, "(100)": 0.462, "(110)": 0.411, "(101)": 0.429, "(111)": 0.397}}, "PBEsol": {"rho_lambda_1e-16_ohm_m2": {"along a": 14.7, "along c": 113.0, "mean": 20.7}, "mean_speed_1e5_m_s": 11.7, "ballistic_conductance_1e15_S_m2": {"(001)": 0.117, "(100)": 0.473, "(110)": 0.423, "(101)": 0.44, "(111)": 0.409}}, "LAK": {"rho_lambda_1e-16_ohm_m2": {"along a": 15.3, "along c": 112.0, "mean": 21.5}, "mean_speed_1e5_m_s": 12.5, "ballistic_conductance_1e15_S_m2": {"(001)": 0.118, "(100)": 0.456, "(110)": 0.407, "(101)": 0.423, "(111)": 0.393}}, "HSE06": {"rho_lambda_1e-16_ohm_m2": {"along a": 15.2, "along c": 130.0, "mean": 21.6}, "mean_speed_1e5_m_s": 13.4, "ballistic_conductance_1e15_S_m2": {"(001)": 0.107, "(100)": 0.455, "(110)": 0.406, "(101)": 0.423, "(111)": 0.392}}, "r²SCAN with spin–orbit coupling": {"rho_lambda_1e-16_ohm_m2": {"along a": 15.1, "along c": 133.0, "mean": 21.4}, "mean_speed_1e5_m_s": 12.4, "ballistic_conductance_1e15_S_m2": {"(001)": 0.106, "(100)": 0.461, "(110)": 0.41, "(101)": 0.428, "(111)": 0.396}}}, "at_0_K": {"Hall_coefficient_1e-10_m3_C": {"r²SCAN": {"equal_mean_free_paths": {"field along a": 6.03, "field along c": 2.08, "mean": 4.71}, "equal_relaxation_times": {"field along a": 4.36, "field along c": 1.12, "mean": 3.28}}}, "largest_change_of_a_component_with_finer_meshes_and_sheets_in_r²SCAN": {"equal_mean_free_paths": {"1e-10_m3_C": 0.022, "percent_of_the_largest_component": 0.4}, "equal_relaxation_times": {"1e-10_m3_C": 0.009, "percent_of_the_largest_component": 0.2}}}, "copper_calculated_likewise": {"Hall_coefficient_at_295_K_1e-10_m3_C": {"with_the_phonons'_scattering": {"r²SCAN": -0.399, "PBEsol": -0.389, "RPBE": -0.477}, "equal_mean_free_paths": {"r²SCAN": -0.357, "PBEsol": -0.358, "LAK": -0.35, "HSE06": -0.375}, "equal_relaxation_times": {"r²SCAN": -0.452, "PBEsol": -0.453, "LAK": -0.444, "HSE06": -0.472}}, "transverse_magnetoresistance_at_100_T_nm_percent": {"r²SCAN": 0.027, "PBEsol": 0.027, "LAK": 0.027, "HSE06": 0.028}}, "structure_in_r²SCAN": {"conventional_cell": {"lengths_A": [4.0129, 4.0129, 9.8391], "angles_deg": [90.0, 90.0, 90.0]}, "primitive_vectors_A": [[4.0129, 0.0, 0.0], [0.0, 4.0129, 0.0], [0.0, 0.0, 9.8391]], "fractional_sites": [["Ca", 0.5, 0.0, 0.2457], ["Ca", 0.0, 0.5, 0.7543], ["Be", 0.0, 0.0, 0.0], ["Be", 0.5, 0.5, 0.0], ["Be", 0.5, 0.0, 0.635], ["Be", 0.0, 0.5, 0.365], ["Ge", 0.0, 0.0, 0.5], ["Ge", 0.5, 0.5, 0.5], ["Ge", 0.5, 0.0, 0.8676], ["Ge", 0.0, 0.5, 0.1324]]}, "notes_on_the_results": {"doubts": ["In r²SCAN its ρλ differs 8.3-fold between directions, so a polycrystal's Hall coefficient can lie far from this mean."]}, "run_times": ["r²SCAN relaxation of the crystal, with a search for lower electronic states, in our DFT code (10 atoms): 50 s on 32 vCPUs (AMD EPYC).", "r²SCAN Fermi sheets at 295 K, with their orbits in a magnetic field, in our DFT code, in which at least one calculation stopped for want of memory: 52 s on 16 vCPUs (Intel Xeon).", "r²SCAN Fermi sheets at 295 K, with their orbits in a magnetic field, in our DFT code (10 atoms): 122 s on 16 vCPUs (AMD EPYC).", "r²SCAN Fermi sheets at 0 K, with their orbits in a magnetic field, in our DFT code, 2 runs (10 atoms): 16 to 24 s each on 16 vCPUs (AMD EPYC).", "PBEsol Fermi sheets at 295 K, with their orbits in a magnetic field, in our DFT code, in which at least one calculation stopped for want of memory: 77 s on 16 vCPUs (Intel Xeon).", "PBEsol Fermi sheets at 295 K, with their orbits in a magnetic field, in our DFT code (10 atoms): 32 s on 16 vCPUs (AMD EPYC).", "LAK Fermi sheets at 295 K, with their orbits in a magnetic field, in our DFT code, in which at least one calculation stopped for want of memory: 38 s on 16 vCPUs (Intel Xeon).", "LAK Fermi sheets at 295 K, with their orbits in a magnetic field, in our DFT code (10 atoms): 73 s on 16 vCPUs (AMD EPYC).", "HSE06 Fermi sheets at 295 K, with their orbits in a magnetic field, in our DFT code, in which at least one calculation stopped for want of memory: 120 s on 16 vCPUs (Intel Xeon).", "HSE06 Fermi sheets at 295 K, with their orbits in a magnetic field, in our DFT code (10 atoms): 48 s on 16 vCPUs (AMD EPYC).", "r²SCAN with spin–orbit coupling Fermi sheets at 295 K, with their orbits in a magnetic field, in our DFT code, in which at least one calculation stopped for want of memory: 207 s on 16 vCPUs (Intel Xeon).", "r²SCAN with spin–orbit coupling Fermi sheets at 295 K, with their orbits in a magnetic field, in our DFT code (10 atoms): 164 s on 16 vCPUs (Intel Xeon).", "r²SCAN Fermi sheets at 295 K, for the sum over their triangles, in our DFT code (10 atoms): 79 s on 16 vCPUs (AMD EPYC).", "PBEsol Fermi sheets at 295 K, for the sum over their triangles, in our DFT code (10 atoms): 44 s on 16 vCPUs (AMD EPYC).", "LAK Fermi sheets at 295 K, for the sum over their triangles, in our DFT code (10 atoms): 47 s on 16 vCPUs (Intel Xeon).", "HSE06 Fermi sheets at 295 K, for the sum over their triangles, in our DFT code (10 atoms): 60 s on 16 vCPUs (Intel Xeon).", "r²SCAN with spin–orbit coupling Fermi sheets at 295 K, for the sum over their triangles, in our DFT code, in which at least one calculation stopped for want of memory: 62 s on 16 vCPUs (AMD EPYC).", "r²SCAN with spin–orbit coupling Fermi sheets at 295 K, for the sum over their triangles, in our DFT code (10 atoms): 194 s on 32 vCPUs (AMD EPYC)."]}